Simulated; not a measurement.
{"formula": "Sr3LaFe2Ta2O12", "space_group": "P1", "property": "electric field gradients and quadrupole couplings", "method": {"name": "r²SCAN+U (U = 2.5 eV on Fe)", "program": "dft", "known_error": "In our tests on 74 crystals, none a known magnet or with a U, 83 quadrupole couplings lay typically 10% from the measured ones, but small ones can be far off, and in four salts with nearly degenerate d orbitals Fe's Mössbauer splittings were mostly 1.6 to 3 times too large."}, "notes": ["The gradients are for atoms at rest. Vzz is the tensor's principal value of largest size. A coupling is the size of eQVzz/h, for the isotope's tabulated quadrupole moment Q (Stone, IAEA, INDC(NDS)-0833, 2021). A site's number counts its element's sites in the structure's order.", "Spin–orbit coupling is left out, which can move the gradients at and beside Ta. In our tests it moved some heavy elements' by next to nothing, and Bi's in Bi₂Se₃ by over half.", "The gradients are those of the magnetic state, whose order, uneven filling of the orbitals or slight distortion can give a site a gradient or an asymmetry that the structure's symmetry forbids. Where it makes a site's atoms differ, the largest is given. An NQR line leaves out the hyperfine field of that order, which would split it.", "The remaining notes are on the crystal's structure and ground state.", "In our tests on oxides, the gap in r²SCAN with a U missed measured ones by 0.5 eV on average, and was about as often too wide as too narrow.", "r²SCAN+U can choose the wrong magnetic order, or give one to a crystal that really has none."], "caution": "Some of these results are doubtful; see the notes after them.", "structure": {"cell": {"a": 5.643, "b": 5.644, "c": 8.007, "alpha": 90.42, "beta": 89.85, "gamma": 89.47}, "sites": [["Sr", "1a", 0, 0, 0], ["Sr", "1a", 0.0137, 0.9534, 0.4967], ["Sr", "1a", 0.5029, 0.4524, 0.4963], ["La", "1a", 0.5087, 0.5134, 0.0052], ["Fe", "1a", 0.0069, 0.4782, 0.7491], ["Fe", "1a", 0.5054, 0.9779, 0.2493], ["Ta", "1a", 0.0068, 0.4749, 0.2521], ["Ta", "1a", 0.5039, 0.9794, 0.7462], ["O", "1a", 0.076, 0.4711, 0.9992], ["O", "1a", 0.2079, 0.1919, 0.2724], ["O", "1a", 0.2331, 0.2005, 0.72], ["O", "1a", 0.2822, 0.704, 0.7173], ["O", "1a", 0.2841, 0.6767, 0.2755], ["O", "1a", 0.445, 0.9566, 0.9885], ["O", "1a", 0.5705, 0.9868, 0.5091], ["O", "1a", 0.7229, 0.2527, 0.7885], ["O", "1a", 0.7236, 0.2787, 0.207], ["O", "1a", 0.7716, 0.7463, 0.783], ["O", "1a", 0.7949, 0.7516, 0.2151], ["O", "1a", 0.9488, 0.4806, 0.496]], "relaxed_in": "r²SCAN+U (U = 2.5 eV on Fe)", "starting_structure": "a calculated one from the Materials Project"}, "values": {"sites": {"Sr1": {"Vzz_1e21_V_per_m2": -3.55, "asymmetry": 0.86, "isotope": "87Sr", "quadrupole_coupling_size_MHz": 26.1, "highest_NQR_line_MHz": 4.08}, "Sr2": {"Vzz_1e21_V_per_m2": -3.66, "asymmetry": 0.81, "isotope": "87Sr", "quadrupole_coupling_size_MHz": 27.0, "highest_NQR_line_MHz": 4.25}, "Sr3": {"Vzz_1e21_V_per_m2": -4.24, "asymmetry": 0.87, "isotope": "87Sr", "quadrupole_coupling_size_MHz": 31.3, "highest_NQR_line_MHz": 4.88}, "La": {"Vzz_1e21_V_per_m2": -10.3, "asymmetry": 0.73, "Vzz_axis": "at 36° to its shortest bond (to O)", "isotope": "139La", "quadrupole_coupling_size_MHz": 51.4, "highest_NQR_line_MHz": 10.4}, "Fe1": {"Vzz_1e21_V_per_m2": -1.1, "asymmetry": 0.93}, "Fe2": {"Vzz_1e21_V_per_m2": 17.2, "asymmetry": 0.45}, "Ta1": {"Vzz_1e21_V_per_m2": 19.2, "asymmetry": 0.44, "isotope": "181Ta", "quadrupole_coupling_size_MHz": 1472, "highest_NQR_line_MHz": 309}, "Ta2": {"Vzz_1e21_V_per_m2": -22.0, "asymmetry": 0.29, "isotope": "181Ta", "quadrupole_coupling_size_MHz": 1688, "highest_NQR_line_MHz": 359}, "O1": {"Vzz_1e21_V_per_m2": 3.2, "asymmetry": 0.27, "isotope": "17O", "quadrupole_coupling_size_MHz": 1.98, "highest_NQR_line_MHz": 0.587}, "O2": {"Vzz_1e21_V_per_m2": 1.3, "asymmetry": 0.66, "isotope": "17O", "quadrupole_coupling_size_MHz": 0.807, "highest_NQR_line_MHz": 0.226}, "O3": {"Vzz_1e21_V_per_m2": 2.53, "asymmetry": 0.33, "isotope": "17O", "quadrupole_coupling_size_MHz": 1.57, "highest_NQR_line_MHz": 0.46}, "O4": {"Vzz_1e21_V_per_m2": 3.06, "asymmetry": 0.68, "isotope": "17O", "quadrupole_coupling_size_MHz": 1.89, "highest_NQR_line_MHz": 0.528}, "O5": {"Vzz_1e21_V_per_m2": -1.39, "asymmetry": 0.52, "isotope": "17O", "quadrupole_coupling_size_MHz": 0.858, "highest_NQR_line_MHz": 0.245}, "O6": {"Vzz_1e21_V_per_m2": -1.32, "asymmetry": 0.48, "isotope": "17O", "quadrupole_coupling_size_MHz": 0.819, "highest_NQR_line_MHz": 0.236}, "O7": {"Vzz_1e21_V_per_m2": -1.03, "asymmetry": 0.66, "isotope": "17O", "quadrupole_coupling_size_MHz": 0.639, "highest_NQR_line_MHz": 0.179}, "O8": {"Vzz_1e21_V_per_m2": 2.77, "asymmetry": 0.27, "isotope": "17O", "quadrupole_coupling_size_MHz": 1.71, "highest_NQR_line_MHz": 0.507}, "O9": {"Vzz_1e21_V_per_m2": 1.55, "asymmetry": 0.36, "isotope": "17O", "quadrupole_coupling_size_MHz": 0.962, "highest_NQR_line_MHz": 0.282}, "O10": {"Vzz_1e21_V_per_m2": 2.66, "asymmetry": 0.77, "isotope": "17O", "quadrupole_coupling_size_MHz": 1.65, "highest_NQR_line_MHz": 0.452}, "O11": {"Vzz_1e21_V_per_m2": -1.84, "asymmetry": 0.22, "isotope": "17O", "quadrupole_coupling_size_MHz": 1.14, "highest_NQR_line_MHz": 0.339}, "O12": {"Vzz_1e21_V_per_m2": 2.84, "asymmetry": 0.49, "isotope": "17O", "quadrupole_coupling_size_MHz": 1.76, "highest_NQR_line_MHz": 0.506}}}, "ground_state": {"method": "r²SCAN+U", "program": "dft", "energy_above_hull_meV_per_atom": 5, "magnetic_order": "antiferromagnetic"}, "notes_on_the_results": {"notes": ["Where the asymmetry is near 1, Vzz's sign and axis say little.", "The remaining notes are on the crystal's structure and ground state.", "The lowest calculated mixture of competing phases rests on the fitted energy of Fe, with which that metal's compounds are usually off by 0.1 eV for each of its atoms, and seldom by over 0.3. Alloys and other metal-rich compounds of Fe are left out in r²SCAN+U, and one of them might lower the mixture.", "The electrons with a U may settle in several states, and this is the lowest that a search found in this cell."]}, "run_times": {"this_property": ["r²SCAN+U single point with electric field gradients (40 atoms, 84 k-points, spin-polarised): 2.9 min on 16 vCPUs (AMD EPYC)."]}}